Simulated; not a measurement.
{"formula": "Y2SnS4", "space_group": "C2/m", "property": "Bader charges", "method": {"name": "r²SCAN+rVV10, with Bader's analysis of the density", "program": "our DFT code", "known_error": "In our tests on over 100 crystals, our DFT code's and VASP's mean charges of an element differed by 0.01 e in the median, and by about 0.3 e at most, in perchlorates, where our DFT code's match a calculation with all the electrons."}, "notes": ["A Bader charge is not an oxidation state: in a salt it's usually smaller, and in an alloy it also counts how the atoms share the space.", "Our own script averages the atoms' charges, and gives any maximum of the density on a bond between two like atoms of a non-metal or metalloid to those atoms.", "The values leave out spin–orbit coupling."], "caution": "The crystal's structure or ground state is in some doubt; see the notes after the results.", "structure": {"cell": {"a": 14.797, "b": 3.983, "c": 6.877, "beta": 115.49}, "sites": [["Y", "4i", 0.2731, 0, 0.2809], ["Sn", "2a", 0, 0, 0], ["S", "4i", 0.1323, 0, 0.4502], ["S", "4i", 0.3547, 0, 0.9963]], "relaxed_in": "r²SCAN+rVV10", "starting_structure": "a calculated one from the Alexandria database"}, "values": {"mean_charges_e": {"Y": 2.02, "Sn": 1.14, "S": -1.3}, "mean_basin_volumes_Å3": {"Y": 14.7, "Sn": 23.0, "S": 32.5}}, "ground_state": {"method": "r²SCAN+rVV10", "program": "our DFT code", "energy_above_hull_meV_per_atom": 97, "magnetic_order": "none"}, "notes_on_the_results": {"notes": ["The remaining notes are on the crystal's structure and ground state.", "At its size, the gap in r²SCAN+rVV10 is typically 20 to 40% too narrow, by our tests, and can be under half the real one."]}, "run_times": {"this_property": ["Our DFT code, r²SCAN+rVV10 single point with Bader charges (7 atoms, 240 k-points): 21 s on 4 vCPUs (AMD EPYC)."]}}